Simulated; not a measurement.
{"formula": "RuSi2", "space_group": "Cmce", "property": "refractive index and optical absorption", "method": {"name": "r²SCAN by independent particles, moved to HSE06's gap, without excitons, local fields, phonons or spin–orbit coupling", "program": "dft", "known_error": "In our tests on 54 crystals with direct gaps over 1.2 eV, it missed the refractive index measured below the gap by 3% on average, while Abbe numbers were about a quarter too high, and absorption near the edge was often only half the measured."}, "notes": ["The onsets share the error of HSE06's gap. In our tests on 13 compounds of Ru, Rh or Os without moments, to which it gave under 2.3 eV, HSE06's gap was always wider than the measured one, by 0.35 eV on average.", "Coordinates of k are in the reciprocal axes of the conventional cell.", "The remaining notes are on the crystal's structure and ground state.", "In an intermetallic compound, boride, carbide or silicide of a transition metal, the gap in r²SCAN can be too wide as well as too narrow."], "values": {"refractive_index_at_long_wavelengths": 4.1, "electronic_permittivity": 16.8, "refractive_index_at_589_nm": 5.24, "refractive_index_at_589_nm_by_polarisation": {"along a": 5.14, "along b": 5.15, "along c": 5.47}, "birefringence_at_long_wavelengths": 0.134, "birefringence_at_589_nm": 0.326, "abbe_number": null, "onset_of_direct_absorption_at_1_per_μm_eV": 1.72, "onset_above_band_gap_eV": 0.6, "onset_of_direct_absorption_at_10_per_μm_eV": 1.95, "direct_absorption_at_589_nm_per_μm": 16, "efficiency_of_an_ideal_solar_cell_0.5_μm_thick_by_direct_absorption_percent": 17.5}, "structure": {"cell": {"a": 10.137, "b": 8.071, "c": 8.172}, "sites": [["Ru", "8d", 0.2148, 0, 0], ["Ru", "8f", 0, 0.1887, 0.1829], ["Si", "16g", 0.1269, 0.0508, 0.7248], ["Si", "16g", 0.1277, 0.2227, 0.4441]], "relaxed_in": "r²SCAN", "starting_structure": "a calculated one from the Materials Project"}, "ground_state": {"method": "r²SCAN", "program": "dft", "energy_above_hull_meV_per_atom": 0, "magnetic_order": "none"}, "notes_on_the_results": {"notes": ["Every transition is moved up by 0.36 eV, which makes the least direct gap 1.14 eV, as in HSE06. That is also its band gap, to within 0.02 eV.", "The transition across r²SCAN's least direct gap, at the zone-boundary point k = (1, 0, 0), is forbidden or nearly so: its Kane energy 2|p|²/m is under 0.01 eV. The first transition at that point whose mean Kane energy is 1 eV or more lies 0.69 eV higher.", "Direct absorption that is under 1 per μm, but can still matter in a thick piece, begins at the least direct gap of 1.14 eV.", "Some polarisation reaches 1 per μm at 1.70 eV, and at 1.80 eV all of them do, a spread of 0.10 eV. By axis, it is first reached at 1.70 eV along a, 1.70 eV along b and 1.80 eV along c.", "Up to 8 eV, the mean ε₂, smoothed, has peaks of 18 at 3.0 eV and 17 at 6.3 eV.", "Light of 589 nm lies above the direct gap, so the index there is the real part of a complex one, which we haven't tested and which can change fast with the wavelength. The mean index doesn't rise from 656 nm to 486, where it is 5.17 and 5.04, so it has no Abbe number.", "Sunlight (AM1.5G) offers 43.8 mA/cm² above the band gap of 1.12 eV, of which a film 500 nm thick on a mirror, with no reflection at its front, absorbs 23.4. With only the radiative loss of a perfect absorber with that gap, a film's efficiency would be 17.5%."]}, "run_times": {"this_property": ["HSE06 single point with band energies (24 atoms, 64 k-points, bands at 4 k-points): 4.2 min on 16 vCPUs (AMD EPYC).", "r²SCAN single point with independent-particle optics, 2 runs (24 atoms, 108 k-points): 27 s (1 k-point for the optics, 71 empty bands) and 8.3 min (112 empty bands) on 4 vCPUs (AMD EPYC).", "Together these used 1.7 vCPU-hours."]}}